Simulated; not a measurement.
{"material": "amorphous SiO₂/largely crystalline HfO₂ with an oxide layer of 75% Ba and 25% V", "family": "dipole layers between amorphous silica and largely crystalline hafnia", "design": {"dopant": "V", "codopant": "Ba", "share": 75}, "added_cations_1e14_per_cm2": {"Ba": 5.44, "V": 1.81}, "method": "Learned potentials made this structure. NEP89 quenched the two films, and PET-MAD relaxed them, and then, with every mass set to 25 u, melted the middle of the stack at 5000 K, held it at 3200 K for 4.5 ps, cooled it to 1400 K in 9 ps and then to 100 K, and relaxed it. r²SCAN at 500 eV (PAW, Γ point, dipole correction) then relaxed it for up to 12 steps, towards 0.12 eV/Å. Atoms tagged 0 stayed where the potentials put them, and those tagged 2 moved as one body. The undoped stacks' and crystalline oxides' values were calculated beforehand in the DFT code, with the same PAW files. A threshold shift is the vacuum step of a blank, which is the same stack with a layer of HfO₂, less this stack's.", "check_against_measurements": "This method missed its check: for six elements, differences between mean shifts were 0.32 V off, where 0.25 was allowed and predicting no change gives 0.44. That supports a large change's direction, and not its size. The other quantities are unchecked. No measured shift was compared for Ba. No measured shift was compared for V.", "limits": "There is no silicon channel, gate metal or fixed charge, and the layer was put at the interface by hand. The potentials have no explicit long-range electrostatics. PET-MAD's energies favour large dipoles more than r²SCAN's do, so it probably exaggerates differences between layers. The slab's free faces can set its gap. The melt's height is fixed by an assumed volume for each oxide, which the added thickness mostly repeats.", "note": "This is one small glass. Its step scatters from glass to glass by 0.6 to 1.2 V, depending on the layer, so only the mean of many is a prediction. A state's shares are as the DFT code divides it among the atoms, and another division would give other shares.", "zero_of_the_shifts": "The blank only adds HfO₂ to HfO₂, which should shift nothing, yet its vacuum step lies 0.26 ± 0.05 V from that of the stack with no layer, for an unknown cause. So the zero of these shifts is unsure by about that much, and those from the blank were mostly more negative than the measured ones.", "threshold_shift_of_all_cells_V": {"mean": -1.229, "standard_error": 0.091, "cells": 128, "mean_from_the_stack_with_no_layer": -0.965}, "r2SCAN": {"vacuum_step_hafnia_less_silica_eV": -0.759, "slab_gap_eV": 1.783, "highest_filled_state_shares": {"O": 0.96, "Si": 0.0, "Hf": 0.04, "Ba": 0.0, "V": 0.0}, "lowest_empty_state_shares": {"O": 0.24, "Si": 0.01, "Hf": 0.02, "Ba": 0.01, "V": 0.72}, "threshold_shift_V": -0.785, "largest_force_left_eV_per_angstrom": 0.105, "dopants": {"Ba": {"effective_coordination_number": 5.65, "oxygen_bond_angstrom": 2.714, "share_of_its_oxygens_on_Si": 0.59, "share_of_its_oxygens_on_Hf": 0.41}, "V": {"effective_coordination_number": 4.03, "oxygen_bond_angstrom": 1.73, "share_of_its_oxygens_on_Si": 0.33, "share_of_its_oxygens_on_Hf": 0.44}}, "Si_O_Si_bridges": 41, "oxygens_on_one_Si": 14, "O_O_bonds": 0}, "structure_from_the_learned_potentials": {"cell_angstrom": [10.5, 10.5, 30.0], "elements": "O Si Si Si O O O Si O O O O O O O Si O O Si Si O O Si O O Si O O Si O Si O Si O Si O O O Si O O O O O Si Si O O O Si O O O O Si O O Si O O O O O Si O Si O Si Si Si O O O O O Hf O Hf O O Hf Hf Hf Hf Hf O O O Hf O O O O Hf O Hf O O O O O O O O O O O O O Hf O Hf Hf O Hf Hf O O O O Hf Hf O O O Hf O O Hf O Hf Hf Hf O O O Hf O O O O Hf O O Ba O O Ba O O O O Ba Ba O V O Ba O V O O Ba", "tags": "1110101001101010110001001000111010000111111011110110101010000101001110101111211111112121212222212212122212221221222111112111222111222211221221211111111111111111111", "positions_angstrom": [[10.271, 9.231, 13.145], [6.867, 8.395, 10.503], [0.636, 0.01, 13.63], [6.634, 8.382, 7.536], [2.655, 2.715, 13.532], [3.826, 2.789, 8.851], [9.089, 7.028, 12.91], [9.465, 2.589, 8.303], [0.504, 2.255, 7.84], [7.63, 4.918, 13.528], [2.106, 7.631, 9.372], [0.215, 10.23, 7.797], [8.095, 9.042, 11.401], [9.564, 5.928, 6.116], [8.546, 4.65, 10.509], [0.152, 10.073, 6.162], [10.447, 3.544, 11.881], [7.354, 6.868, 10.199], [8.408, 1.641, 5.867], [4.251, 2.934, 7.311], [5.741, 6.997, 7.538], [1.601, 0.553, 12.428], [5.97, 5.375, 7.458], [7.142, 5.053, 6.395], [4.288, 9.646, 15.75], [5.689, 0.572, 6.129], [8.088, 7.968, 6.992], [10.138, 7.206, 8.427], [9.051, 3.254, 11.132], [1.732, 5.139, 12.952], [7.108, 5.297, 10.255], [8.391, 1.663, 7.501], [2.887, 2.456, 10.112], [6.766, 9.087, 8.978], [2.854, 0.858, 6.174], [1.548, 0.157, 5.502], [4.211, 0.313, 5.459], [1.696, 1.302, 9.891], [0.646, 7.156, 9.711], [9.546, 2.254, 16.493], [6.139, 4.759, 11.458], [6.924, 7.259, 14.535], [2.3, 3.797, 10.728], [4.683, 4.481, 7.012], [9.423, 8.354, 12.03], [3.328, 9.62, 14.495], [3.132, 8.293, 13.62], [9.305, 2.254, 9.876], [3.076, 2.492, 6.249], [6.336, 4.278, 17.711], [0.617, 5.71, 10.488], [6.43, 4.784, 8.894], [0.001, 8.159, 10.855], [9.149, 4.119, 7.907], [6.771, 3.823, 12.704], [2.651, 0.53, 7.785], [5.493, 8.354, 11.29], [9.586, 7.378, 6.893], [9.504, 0.503, 5.468], [8.792, 3.213, 5.468], [6.974, 1.133, 5.278], [3.721, 1.677, 11.287], [6.045, 9.573, 6.623], [2.98, 1.402, 12.706], [5.433, 1.809, 7.165], [8.686, 4.574, 6.413], [7.399, 0.793, 15.353], [8.162, 6.333, 14.119], [1.137, 4.613, 11.536], [1.196, 0.878, 8.418], [3.914, 0.384, 13.543], [10.424, 8.464, 5.996], [3.233, 7.996, 19.101], [1.221, 10.395, 20.294], [1.427, 2.778, 21.025], [8.355, 6.794, 19.374], [10.165, 1.354, 22.907], [3.069, 9.499, 20.518], [4.877, 2.737, 21.033], [5.037, 5.255, 20.905], [3.097, 4.036, 20.593], [9.48, 4.399, 16.749], [6.736, 9.552, 20.492], [4.867, 1.372, 19.418], [6.665, 5.133, 24.295], [8.487, 5.196, 20.546], [4.916, 9.085, 24.66], [1.216, 5.241, 20.451], [4.916, 7.717, 23.189], [7.507, 4.004, 16.68], [3.161, 3.882, 22.709], [6.665, 6.601, 22.901], [10.168, 3.882, 22.712], [10.164, 5.131, 24.298], [3.163, 1.353, 22.904], [2.977, 4.533, 17.303], [4.912, 3.836, 24.66], [1.418, 9.082, 24.661], [10.27, 3.611, 18.56], [10.164, 6.601, 22.905], [3.361, 0.252, 18.897], [1.417, 3.835, 24.672], [1.414, 1.024, 24.722], [8.415, 1.028, 24.721], [3.256, 3.027, 18.804], [8.411, 6.28, 24.719], [6.672, 3.88, 22.712], [4.916, 1.026, 24.714], [4.936, 8.041, 21.087], [4.916, 2.467, 23.188], [6.672, 9.13, 22.706], [10.156, 3.794, 20.527], [1.414, 7.716, 23.187], [1.414, 6.278, 24.719], [8.416, 7.718, 23.187], [1.51, 6.814, 19.266], [6.211, 3.046, 18.798], [0.425, 4.183, 15.134], [3.349, 5.536, 19.111], [1.508, 7.963, 21.072], [10.165, 10.378, 24.292], [10.128, 9.291, 20.666], [10.199, 7.875, 19.169], [8.544, 10.397, 20.351], [3.167, 6.602, 22.905], [6.667, 10.382, 24.291], [10.167, 9.131, 22.705], [6.547, 5.505, 18.802], [6.734, 4.012, 20.64], [4.908, 0.058, 20.95], [1.414, 2.469, 23.196], [8.417, 2.471, 23.194], [3.164, 10.378, 24.291], [8.42, 3.836, 24.671], [9.114, 5.979, 17.827], [6.291, 0.164, 18.797], [3.164, 5.13, 24.296], [6.669, 1.352, 22.902], [10.092, 1.12, 14.1], [4.917, 6.278, 24.722], [8.418, 9.085, 24.662], [4.928, 6.785, 19.614], [3.164, 9.13, 22.704], [4.958, 4.531, 16.91], [1.153, 1.262, 18.03], [9.539, 10.033, 16.374], [1.474, 5.919, 17.402], [6.72, 9.029, 16.49], [2.445, 2.99, 16.109], [5.553, 3.291, 13.531], [2.928, 5.29, 15.225], [8.371, 2.761, 21.052], [0.905, 7.229, 14.999], [3.281, 9.249, 10.637], [9.195, 5.983, 15.296], [1.976, 4.008, 14.588], [1.703, 10.069, 14.824], [4.797, 6.397, 13.302], [7.849, 2.737, 12.097], [9.069, 0.916, 15.58], [8.367, 7.961, 21.095], [6.646, 7.976, 19.06], [5.116, 1.957, 15.471]]}, "structure_after_r2SCAN": {"cell_angstrom": [10.5, 10.5, 30.0], "elements": "O Si Si Si O O O Si O O O O O O O Si O O Si Si O O Si O O Si O O Si O Si O Si O Si O O O Si O O O O O Si Si O O O Si O O O O Si O O Si O O O O O Si O Si O Si Si Si O O O O O Hf O Hf O O Hf Hf Hf Hf Hf O O O Hf O O O O Hf O Hf O O O O O O O O O O O O O Hf O Hf Hf O Hf Hf O O O O Hf Hf O O O Hf O O Hf O Hf Hf Hf O O O Hf O O O O Hf O O Ba O O Ba O O O O Ba Ba O V O Ba O V O O Ba", "tags": "1110101001101010110001001000111010000111111011110110101010000101001110101111211111112121212222212212122212221221222111112111222111222211221221211111111111111111111", "positions_angstrom": [[10.226, 9.471, 13.087], [6.854, 8.421, 10.496], [0.622, 0.196, 13.662], [6.634, 8.382, 7.536], [2.713, 2.88, 13.66], [3.826, 2.789, 8.851], [9.129, 7.204, 12.889], [9.465, 2.589, 8.303], [0.504, 2.255, 7.84], [7.69, 5.087, 13.53], [2.105, 7.763, 9.387], [0.215, 10.23, 7.797], [8.055, 9.138, 11.375], [9.564, 5.928, 6.116], [8.568, 4.698, 10.472], [0.152, 10.073, 6.162], [10.467, 3.637, 11.879], [7.372, 6.904, 10.19], [8.408, 1.641, 5.867], [4.251, 2.934, 7.311], [5.741, 6.997, 7.538], [1.584, 0.785, 12.484], [5.97, 5.375, 7.458], [7.142, 5.053, 6.395], [4.279, 9.724, 15.748], [5.689, 0.572, 6.129], [8.088, 7.968, 6.992], [10.138, 7.206, 8.427], [9.075, 3.324, 11.134], [1.776, 5.243, 12.924], [7.121, 5.333, 10.241], [8.391, 1.663, 7.501], [2.865, 2.508, 10.109], [6.766, 9.087, 8.978], [2.854, 0.858, 6.174], [1.548, 0.157, 5.502], [4.211, 0.313, 5.459], [1.71, 1.311, 9.891], [0.65, 7.264, 9.708], [9.439, 2.679, 16.512], [6.18, 4.829, 11.476], [6.913, 7.469, 14.442], [2.25, 3.87, 10.65], [4.683, 4.481, 7.012], [9.42, 8.527, 11.992], [3.34, 9.752, 14.478], [3.165, 8.471, 13.527], [9.312, 2.295, 9.89], [3.076, 2.492, 6.249], [6.251, 4.749, 17.766], [0.627, 5.845, 10.526], [6.43, 4.784, 8.894], [-0.012, 8.307, 10.817], [9.149, 4.119, 7.907], [6.829, 3.952, 12.751], [2.651, 0.53, 7.785], [5.475, 8.36, 11.272], [9.586, 7.378, 6.893], [9.504, 0.503, 5.468], [8.792, 3.213, 5.468], [6.974, 1.133, 5.278], [3.704, 1.826, 11.334], [6.045, 9.573, 6.623], [2.985, 1.593, 12.772], [5.433, 1.809, 7.165], [8.686, 4.574, 6.413], [7.385, 1.076, 15.353], [8.163, 6.541, 14.08], [1.153, 4.71, 11.528], [1.196, 0.878, 8.418], [3.917, 0.553, 13.587], [10.424, 8.464, 5.996], [3.117, 8.5, 19.137], [1.119, 10.909, 20.383], [1.327, 3.333, 21.082], [8.267, 7.311, 19.392], [10.06, 1.928, 22.958], [2.97, 10.003, 20.573], [4.768, 3.296, 21.086], [4.95, 5.825, 20.949], [2.999, 4.57, 20.644], [9.407, 4.832, 16.819], [6.643, 10.08, 20.513], [4.757, 1.878, 19.486], [6.56, 5.706, 24.347], [8.392, 5.736, 20.573], [4.811, 9.658, 24.711], [1.114, 5.774, 20.467], [4.812, 8.29, 23.241], [7.441, 4.458, 16.758], [3.056, 4.456, 22.761], [6.56, 7.174, 22.952], [10.063, 4.456, 22.764], [10.06, 5.705, 24.35], [3.058, 1.927, 22.956], [2.917, 4.959, 17.358], [4.807, 4.409, 24.711], [1.313, 9.655, 24.713], [10.179, 4.086, 18.626], [10.059, 7.175, 22.956], [3.258, 0.752, 18.953], [1.312, 4.408, 24.723], [1.309, 1.598, 24.773], [8.31, 1.602, 24.772], [3.145, 3.519, 18.875], [8.306, 6.853, 24.77], [6.567, 4.454, 22.764], [4.811, 1.6, 24.765], [4.824, 8.592, 21.113], [4.81, 3.04, 23.24], [6.567, 9.704, 22.758], [10.051, 4.337, 20.594], [1.309, 8.29, 23.238], [1.309, 6.852, 24.77], [8.311, 8.292, 23.239], [1.413, 7.318, 19.262], [6.114, 3.546, 18.874], [0.414, 4.479, 15.169], [3.266, 6.035, 19.124], [1.412, 8.474, 21.104], [10.06, 10.952, 24.344], [10.026, 9.79, 20.714], [10.107, 8.366, 19.206], [8.459, 10.916, 20.374], [3.062, 7.176, 22.956], [6.562, 10.955, 24.343], [10.062, 9.704, 22.757], [6.443, 6.012, 18.814], [6.628, 4.549, 20.695], [4.817, 0.604, 21.023], [1.309, 3.043, 23.247], [8.312, 3.044, 23.245], [3.059, 10.951, 24.342], [8.315, 4.41, 24.722], [9.008, 6.456, 17.842], [6.172, 0.678, 18.834], [3.059, 5.704, 24.348], [6.564, 1.926, 22.953], [10.125, 1.304, 14.228], [4.812, 6.852, 24.773], [8.313, 9.658, 24.714], [4.829, 7.321, 19.644], [3.059, 9.703, 22.756], [4.882, 4.957, 16.94], [1.012, 1.76, 18.172], [9.476, 10.456, 16.586], [1.395, 6.341, 17.406], [6.76, 9.243, 16.404], [2.427, 3.311, 16.217], [5.62, 3.449, 13.612], [2.895, 5.557, 15.221], [8.265, 3.316, 21.105], [0.937, 7.386, 14.854], [3.242, 9.344, 10.775], [9.178, 6.295, 15.298], [1.967, 4.213, 14.669], [1.699, 10.157, 14.801], [4.803, 6.508, 13.268], [7.897, 2.852, 12.15], [9.035, 1.265, 15.675], [8.262, 8.488, 21.128], [6.554, 8.488, 19.084], [5.058, 2.193, 15.581]]}, "run_times": ["melt and quench of 2 cells with the learned potential PET-MAD, 64 runs (163 atoms): 2,195 to 5,053 s each on 4 vCPUs (AMD EPYC, Intel Xeon).", "r²SCAN relaxation, 128 runs (163 atoms): 127 to 901 s each on 16 vCPUs (AMD EPYC, Intel Xeon).", "HSE06 single point, 4 runs (163 atoms): 440 to 866 s each on 16 vCPUs (AMD EPYC, Intel Xeon)."]}